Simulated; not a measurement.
{"material": "amorphous Si₈₅B₁₅ oxide", "nominal_atomic_percent": {"B": 5.13, "O": 65.81, "Si": 29.06}, "how_its_cells_were_made": "The learned potential PET-MAD-S 1.6 cooled 6 melts of about 100 atoms (starting temperature 4300 to 4500 K) at 120 K/ps, with its pressure corrected to DFT's, to 45% of their starting temperature, and then to 300 K in a few ps. VASP, in r²SCAN+rVV10 without spin, then relaxed each glass's atoms and volume at 0 K. Springs kept the hot anions from pairing. So fast a quench leaves more disorder than a real glass has, and the composition may really crystallise or unmix.", "caution": "Some of these results are doubtful; see the notes after them.", "cells": 6, "density": {"method": "The volume that VASP's r²SCAN+rVV10 gave after the learned potential's quench.", "known_error": "It was 4% from the measured density (root mean square) in 45 oxide glasses and dense films.", "g_per_cm3": 2.13}, "thermal_conductivity": {"method": "Calculated by the harmonic theory of Allen and Feldman, in r²SCAN+rVV10 without spin, by our plane-wave PAW DFT code. That relaxed each cell's atoms again at its volume, to 0.003 eV/Å, and found its force constants by perturbation theory, at 500 eV and Γ. They were interpolated to 4×4×4 wavevectors, with the long-ranged forces of the Born charges. A mode's diffusivity sums its couplings to the others by the heat flux, and we gave that sum's delta function a Gaussian's standard deviation of 1.5 to 1.6 meV, which is four spacings of the lower half of the modes. The modes have Bose–Einstein statistics, and the structure is frozen at every temperature. Anharmonicity, the long free paths of sound waves, any electrons' heat and a film's interfaces are left out.", "known_error": "It usually reads low, and it failed its check on films. For about 55 bulk oxide glasses at room temperature, it gave a median 0.8 of the measured value, and 0.65 to 1.1 for eight in ten. About a quarter of those were measured as diffusivities, which we multiplied by our own heat capacities. For 19 oxide and nitride films the median was 0.8 too, but that range was 0.5 to 1.6, and it predicted the changes between one laboratory's films no better than assuming none. In–Zn and In–Ga–Zn oxides read 0.45 to 0.75, and no oxide of Hf or Zr could be checked. Other temperatures are nearly unchecked, and the cold values can be much lower still, as Si₃N₄'s was at 100 K.", "numerical_tests": "In tests on three to fourteen oxide cells each, other k-points, a higher cutoff or HSE06 moved the value at 300 K by under 2%. Twice the atoms moved Al₂O₃'s by 2%, and SiO₂'s by −1 ± 8%. VASP's force constants, with our own sum, agreed within 3% in two cells.", "at_300_k_w_per_m_k": 0.867, "its_standard_error_over_the_cells": 0.01, "by_cell_at_300_k_w_per_m_k": {"1": 0.887, "2": 0.878, "3": 0.897, "4": 0.821, "5": 0.875, "6": 0.842}, "thermal_diffusivity_at_300_k_mm2_per_s": 0.546, "by_temperature_w_per_m_k": {"100 K": 0.437, "150 K": 0.602, "200 K": 0.718, "250 K": 0.802, "300 K": 0.867, "400 K": 0.956, "500 K": 1.01, "600 K": 1.05}}, "minimum_thermal_conductivity": {"method": "Cahill and Pohl's formula, for comparison, with the speeds of sound from Voigt's averages of VASP's r²SCAN+rVV10 elastic constants. For those a learned potential proposed how the ions follow a strain.", "known_error": "For about 75 oxides and nitrides, the value at 300 K was a median 1.0 times the measured one, and 0.7 to 1.6 for eight in ten. Such cells' Young's moduli average about a fifth under the measured ones, so the speeds are probably a tenth low.", "longitudinal_and_transverse_speeds_km_per_s": [5.36, 3.22], "at_300_k_w_per_m_k": 0.96, "at_high_temperature_w_per_m_k": 1.1}, "thermodynamics": {"method": "Our harmonic sums over the same r²SCAN+rVV10 modes of our DFT code, at constant volume.", "known_error": "They weren't checked against measurements. They leave out anharmonicity, expansion, the glass transition and the configurational entropy.", "heat_capacity_j_per_g_k": {"100 K": 0.268, "150 K": 0.417, "200 K": 0.544, "250 K": 0.653, "300 K": 0.746, "400 K": 0.892, "500 K": 0.994, "600 K": 1.06}, "vibrational_entropy_at_300_k_j_per_k_and_mole_of_atoms": 13.9, "zero_point_energy_mev_per_atom": 108.0}, "vibrations": {"method": "Our sums over the same harmonic r²SCAN+rVV10 modes and Allen–Feldman diffusivities of our DFT code, with the cells pooled. A participation ratio is 1 where all atoms share a mode's energy equally.", "known_error": "They weren't checked against measurements. In four cells of various glasses, VASP's wavenumbers agreed within about 5 cm⁻¹ (root mean square). So small a cell describes the lowest band poorly, and overstates a localised mode's participation ratio.", "columns": ["per cent of the modes", "their mean diffusivity in mm²/s", "per cent of the conductivity at 300 K", "their mean participation ratio at Γ", "per cent of the infrared intensity at Γ, by the Born charges of every cell"], "by_wavenumber_per_cm": {"0 to 100": [6.7, 0.945, 20.0, 0.48, 0.0], "100 to 200": [10.6, 0.815, 26.2, 0.49, 0.1], "200 to 300": [10.9, 0.641, 19.7, 0.49, 0.5], "300 to 400": [12.6, 0.471, 15.0, 0.48, 2.6], "400 to 500": [11.4, 0.336, 8.4, 0.45, 9.5], "500 to 600": [5.2, 0.262, 2.5, 0.36, 2.5], "600 to 700": [5.5, 0.353, 2.9, 0.3, 2.7], "700 to 800": [5.8, 0.354, 2.4, 0.31, 2.6], "800 to 900": [7.1, 0.156, 1.1, 0.23, 5.7], "900 to 1000": [3.8, 0.055, 0.2, 0.11, 7.0], "1000 to 1100": [7.6, 0.156, 0.6, 0.17, 38.3], "1100 to 1200": [7.3, 0.259, 0.7, 0.23, 14.0], "1200 to 1300": [2.6, 0.181, 0.1, 0.1, 4.0], "1300 to 1400": [2.0, 0.179, 0.1, 0.06, 8.0], "1400 to 1500": [1.0, 0.176, 0.0, 0.06, 2.3], "2000 to 2100": [0.1, 0.012, 0.0, 0.02, 0.2]}}, "dielectric_response": {"method": "Perturbation theory in r²SCAN+rVV10 by our DFT code, on a shifted 2×2×2 mesh, with the ions' part from the harmonic modes at Γ. One soft mode can dominate that part in a cell, so these are medians over every cell.", "known_error": "These weren't themselves checked against measurements. In 356 oxide cells both constants were a median 2% above those of a method in VASP, whose static constant erred by about 25% against measured oxides. That one was 1.6 to 1.8 times too high for five of nine films with much La or Zr, and only 0.4 to 0.6 of the four highest measured constants, those of Nb₂O₅, SrTa₂O₆, LaLuO₃ and a bismuth borate.", "electronic_dielectric_constant": 2.09, "static_dielectric_constant": 3.58, "mean_born_charges_e": {"B": 2.19, "O": -1.58, "Si": 3.19}}, "notes_on_the_results": {"caution": ["In these cells, as last relaxed in r²SCAN+rVV10 by our DFT code, boron has only two neighbours within 2 Å at 1 of 30 sites. The learned potential's fast quench often leaves such atoms, which a real glass needn't have. In r²SCAN+rVV10, cells with them typically have a harmonic mode at 1,800 to 2,100 cm⁻¹, which cells without them lack."]}, "run_times": ["r²SCAN+rVV10 relaxation, perturbation theory with a field and Allen–Feldman sums in our DFT code, 6 runs (97 to 102 atoms): 382 to 1,216 s each on 16 vCPUs (AMD EPYC, Intel Xeon)."]}